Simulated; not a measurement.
{"formula": "RbYbO2", "space_group": "R-3m", "property": "lattice thermal conductivity", "of": {"temperature_K": 600}, "method": {"name": "the phonons' Boltzmann equation with three-phonon, four-phonon and isotope scattering but none by spins, and wave-like tunnelling between branches, on forces from r²SCAN", "program": "The DFT code, phono3py 4.13 and FourPhonon 1.3, with our own scripts for the force constants", "known_error": "In our test of r²SCAN near 300 K on 44 crystals that are bonded in three dimensions, it lay typically 13% above single crystals' measured values and 50% above polycrystals', and one in ten was off by a factor of 2. None of those was a metal or a magnet, or held hydrogen."}, "notes": ["The conductivity is a mean over directions, for the perfect lattice as it is at 0 K, whether or not that survives to this temperature.", "The force constants were fitted to the forces in 108 randomly displaced supercells, with Born charges found by perturbation theory with PBEsol+U, on the crystal as relaxed in that, with a U of 5.4 eV on Yb.", "The forces are those of the ferromagnetic state that was calculated, at 0 K. Heat that the spins carry is left out, and so is their scattering of phonons. That scattering would lower the lattice's part, above all where the spins are disordered. In our test at 300 K, MnF₂, MnO and MnTe, and NiO and Fe₂O₃ with a U, came out at 0.7 to 1.4 times their measured conductivities, but Cr₂O₃ at 3.4 times.", "The strongest bonds set the cubic forces' share, which says little of a loosely held atom.", "The carriers' medians are weighted by the heat that each mode carries, and that of the free path needn't be the product of the other two. These medians follow whichever modes still carry the heat, so more scattering can raise them.", "The carriers' speed along a direction is only its part that way, and the figures that name no direction are of the mean.", "Branches are counted from the lowest at each wavevector.", "The phonons' mesh has 3,969 wavevectors, and a listed mode's share of the heat is that of all its equivalent wavevectors together. The modes nearest Γ also stand for the longer waves that the mesh misses, so their shares, and those of the lowest frequencies, depend on the mesh. The four-phonon rates are sampled at random, so the lifetime and share of a mode that is scattered mostly that way can be far off.", "Tunnelling between branches is in the conductivity, and is left out of the shares of the heat and of the medians.", "The heat capacity and the diffusivity too are the vibrations' alone.", "Wavevectors q are in the reciprocal axes of the conventional cell.", "The values leave out spin–orbit coupling.", "The remaining notes are on the crystal's structure and ground state.", "r²SCAN binds trivalent Yb too weakly, by about 0.6 eV for each Yb atom beyond its usual error, and divalent YbCl₂ by 0.4, in our tests against measurement. It also puts Yb's filled 4f levels too high, which narrows the gap of a compound of divalent Yb or closes it.", "Beside the open 4f shell of trivalent Ce, Eu or Yb, the gap in r²SCAN usually opens at the 4f levels, and was 4 to 8 times too narrow in our tests on five oxides.", "With spin–orbit coupling a gap in r²SCAN is usually too narrow, so it needn't be nearer the real one than the gap without.", "r²SCAN can choose the wrong magnetic order, or give one to a crystal that really has none."], "caution": "The crystal's structure or ground state is in some doubt; see the notes after the results.", "structure": {"cell": {"a": 3.426, "c": 19.375}, "sites": [["Rb", "3a", 0, 0, 0], ["Yb", "3b", 0, 0, 0.5], ["O", "6c", 0, 0, 0.2244]], "relaxed_in": "r²SCAN", "starting_structure": "a measured one from the Crystallography Open Database"}, "values": {"conductivity_W_per_m_K": 4.1, "conductivity_by_axis_W_per_m_K": {"a": 4.9, "b": 4.9, "c": 2.4}, "isotopically_pure_conductivity_W_per_m_K": 4.1, "conductivity_in_100_nm_grains_W_per_m_K": 3.4, "conductivity_by_axis_within_one_100_nm_grain_W_per_m_K": {"a": 4.2, "b": 4.2, "c": 2.0}, "frequency_below_which_heat_is_carried_in_100_nm_grains_cm-1": {"50%": 90, "90%": 166}, "percent_of_heat_by_the_lowest_three_branches_in_100_nm_grains": 55, "lattice_thermal_diffusivity_mm2_per_s": 1.7, "isochoric_heat_capacity_MJ_per_m3_K": 2.44, "heat_carriers": {"median_free_path_nm": 9.0, "median_speed_km_per_s": 2.3, "median_lifetime_ps": 4.1, "percent_of_heat_capacity_that_carries_half_the_heat": 3.6}, "heat_carriers_along_the_best_direction": {"median_speed_km_per_s": 1.9, "median_lifetime_ps": 3.8, "percent_of_heat_capacity_that_carries_half_the_heat": 2.6}, "heat_carriers_along_the_worst_direction": {"median_speed_km_per_s": 1.7, "median_lifetime_ps": 5.6, "percent_of_heat_capacity_that_carries_half_the_heat": 0.82}, "frequency_below_which_heat_is_carried_cm-1": {"50%": 82, "90%": 154}, "percent_of_heat_by_frequency_cm-1": {"0 to 50": 26, "50 to 100": 37, "100 to 150": 26, "150 to 200": 4, "200 to 250": 0, "250 to 300": 1, "300 to 350": 3, "over 350": 3}, "percent_of_heat_by_branch": {"1": 16, "2": 21, "3": 23, "4": 12, "5": 14, "6": 7, "7 to 12": 7}, "modes_that_carry_the_most_heat": [{"branch": 3, "at": "q = (1/21, 0, 0)", "equivalent_wavevectors": 6, "frequency_cm-1": 28, "speed_km_per_s": 5.1, "lifetime_ps": 36, "percent_of_heat": 4.2}, {"branch": 2, "at": "q = (1/21, 0, 0)", "equivalent_wavevectors": 6, "frequency_cm-1": 17, "speed_km_per_s": 3.1, "lifetime_ps": 44, "percent_of_heat": 1.8}, {"branch": 1, "at": "q = (1/21, 0, 1/3)", "equivalent_wavevectors": 6, "frequency_cm-1": 20, "speed_km_per_s": 2.6, "lifetime_ps": 60, "percent_of_heat": 1.7}, {"branch": 2, "at": "q = (1/21, 0, 1/3)", "equivalent_wavevectors": 6, "frequency_cm-1": 24, "speed_km_per_s": 3.1, "lifetime_ps": 30, "percent_of_heat": 1.2}, {"branch": 2, "at": "q = (0, 1/21, 1/3)", "equivalent_wavevectors": 6, "frequency_cm-1": 25, "speed_km_per_s": 3.1, "lifetime_ps": 29, "percent_of_heat": 1.1}, {"branch": 3, "at": "q = (0, 1/21, 1/3)", "equivalent_wavevectors": 6, "frequency_cm-1": 33, "speed_km_per_s": 4.2, "lifetime_ps": 14, "percent_of_heat": 1.1}, {"branch": 3, "at": "q = (1/21, 1/21, 0)", "equivalent_wavevectors": 6, "frequency_cm-1": 47, "speed_km_per_s": 4.8, "lifetime_ps": 12, "percent_of_heat": 1.0}, {"branch": 3, "at": "q = (1/21, 1/21, 1/3)", "equivalent_wavevectors": 12, "frequency_cm-1": 50, "speed_km_per_s": 4.5, "lifetime_ps": 6.8, "percent_of_heat": 0.9}], "heat_capacity_weighted_anharmonic_linewidth_percent_of_frequency": 3.8, "cubic_forces_at_classical_thermal_displacements_percent_of_harmonic": 25, "four_phonon_percent_of_heat_carrying_phonons_scattering": 22, "tunnelling_percent_of_conductivity": 5}, "ground_state": {"method": "r²SCAN", "program": "dft", "energy_above_hull_meV_per_atom": 0, "magnetic_order": "ferromagnetic", "kind_of_order_is_decided_in_this_method": false}, "notes_on_the_results": {"notes": ["The conductivity would be 42% higher without four-phonon scattering, and 5% lower in the relaxation-time approximation.", "Our own correction for the longest sound waves, which phono3py's mesh samples poorly, gives 6% of the conductivity.", "The grains' walls are taken to scatter every phonon. The conductivity in grains includes 0.21 W/(m K) of tunnelling, which was calculated again with the walls' scattering added to the modes' widths. The values by axis within one grain include tunnelling.", "Tunnelling isn't calculated again for the mean values without four-phonon scattering and with one isotope of each element, but is held at 0.21 W/(m K).", "By the fitted force constants, the lowest optical mode at Γ is 71 cm⁻¹, moving the atoms mostly perpendicular to c, with 70% of its kinetic energy on Rb and 28% on Yb; and the lowest mode of the waves that double the cell, at q = (0, 0, 3/2), is 42 cm⁻¹, moving the atoms mostly perpendicular to c, with 88% of its kinetic energy on Yb and 12% on O. A mode can be low because its atoms are heavy, so these shares needn't show which atom is held most loosely.", "A separate calculation of its harmonic spectrum, by frozen waves, found no imaginary mode at its own wavevectors.", "The remaining notes are on the crystal's structure and ground state.", "The magnetic order is undecided, since the lowest states are too close to rank with confidence."]}, "run_times": {"this_property": ["Drawing of randomly displaced supercells: 1 s on 4 vCPUs (AMD EPYC).", "r²SCAN single point, 66 runs (spin-polarised): from 12 s (24 atoms, 20 k-points) to 50 s (32 atoms, 3×3×3 k-mesh) on 16 vCPUs, summing to 25 min.", "r²SCAN single point, 46 runs (spin-polarised): from 24 s (16 atoms, 25 k-points) to 69 s (24 atoms, 15 k-points) on 4 vCPUs (AMD EPYC), summing to 29 min.", "PBEsol+U single point, 5 runs (4 atoms, spin-polarised): from 3 s (100 k-points, light settings) to 15 s (722 k-points) on 4 vCPUs (AMD EPYC), summing to 33 s.", "PBEsol+U search for the lowest filling of the orbitals, 2 runs (4 atoms, 49 k-points, spin-polarised, light settings): 2 to 10 s each on 4 vCPUs (AMD EPYC).", "PBEsol+U relaxation (4 atoms, 196 k-points, spin-polarised, 5 steps): 21 s on 4 vCPUs (AMD EPYC).", "PBEsol+U single point with band energies, 3 runs (4 atoms, 722 k-points, spin-polarised): from 11 s (bands at 7 k-points) to 22 s (bands at 100 k-points) on 4 vCPUs (AMD EPYC), summing to 45 s.", "PBEsol+U DFPT permittivity and Born charges with their ground state (4 atoms, 256 k-points, 256-point k-mesh for the field's response in a reduced basis, 864-point k-mesh for the sum of the electric susceptibility, spin-polarised): 1.9 min on 4 vCPUs (AMD EPYC).", "phono3py and FourPhonon, phonon Boltzmann transport with three-phonon scattering and randomly sampled four-phonon processes, after a fit of force constants to given forces (4 atoms, 3,969 three-phonon q-points): 3.5 min on 16 vCPUs (AMD EPYC).", "Together these used 9.6 vCPU-hours."]}}